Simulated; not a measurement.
{"formula": "Nb2Ru5ZnB2", "space_group": "P4/mbm", "property": "relaxed structure and formation energy", "method": {"name": "r²SCAN", "program": "dft", "known_error": "On alloys and other crystals with few anions or none in our tests, it missed measured formation enthalpies by 0.05 eV per atom and volumes by 1.5% on average. Its competing phases and elements may have used any of our builds. Put on one zero, their energies agreed within 0.13 meV per atom in nine of ten, but about one magnetic run in fifty ended in another state."}, "notes": ["A learned potential took the relaxation's first steps, and DFT finished it. No distortion of lower symmetry was looked for, except any that an order of spins or orbitals brings, so the crystal may be unstable against one.", "The hull is built from a list of measured and predicted phases of these elements, in the same method. Most of those were relaxed by a learned potential and then loosely by DFT, which in a few left the potential's cell as it was.", "In our tests the cohesive energies of 22 transition metals missed by 0.4 eV per atom on average, and a compound carries its elements' errors in proportion.", "The states at the Fermi level are averaged over about 0.1 eV.", "A label such as Ru1 counts that element's sites, in the structure's order.", "Our list of phases has no other structure of this formula, so none was compared."], "structure": {"cell": {"a": 9.217, "c": 3}, "sites": [["Nb", "4g", 0.176, 0.676, 0], ["Ru", "2c", 0, 0.5, 0.5], ["Ru", "8j", 0.0713, 0.2153, 0.5], ["Zn", "2a", 0, 0, 0], ["B", "4g", 0.374, 0.874, 0]], "relaxed_in": "r²SCAN", "before_relaxation": {"source": "a calculated one from the Alexandria database", "space_group": "P4/mbm", "cell": {"a": 9.31, "c": 3.019}, "sites": [["Nb", "4g", 0.1768, 0.6768, 0], ["Ru", "2c", 0, 0.5, 0.5], ["Ru", "8j", 0.0703, 0.2164, 0.5], ["Zn", "2a", 0, 0, 0], ["B", "4g", 0.3742, 0.8742, 0]]}}, "values": {"formation_energy_eV_per_atom": -0.455, "energy_above_hull_meV_per_atom": 0, "cohesive_energy_eV_per_atom": 6.28, "band_gap_eV": 0.0, "states_at_fermi_level_per_eV_per_atom": 0.49, "unenhanced_sommerfeld_coefficient_mJ_per_K2_per_mol_of_atoms": 1.16, "density_g_per_cm3": 10.14, "volume_Å3_per_atom": 12.74, "magnetic_order": "none", "dimensions_of_bonding": 3, "is_polar": false, "nearest_neighbours_Å": {"Ru–B": 2.16, "Ru–Zn": 2.57, "Nb–B": 2.58}, "neighbours": {"Nb": "3 B (1 at 2.58 and 2 at 2.82 Å), 10 Ru (2 at 2.74, 4 at 2.79 and 4 at 2.91 Å) and 2 Nb at 3.00 Å", "Ru1": "4 B at 2.22 Å, 6 Ru (4 at 2.71 and 2 at 3.00 Å) and 4 Nb at 2.74 Å", "Ru2": "2 B at 2.16 Å (88° apart), 2 Zn at 2.57 Å, 6 Ru at 2.71 to 3.00 Å and 4 Nb (2 at 2.79 and 2 at 2.91 Å)", "Zn": "8 Ru at 2.57 Å [cube]", "B": "6 Ru (4 at 2.16 and 2 at 2.22 Å) and 3 Nb (1 at 2.58 and 2 at 2.82 Å)"}, "shortest_distances_of_other_pairs_Å": {"Zn–Zn": 3.0, "Nb–Zn": 3.4}, "lowest_mixture_of_other_formulas": [{"formula": "Nb5Ru10ZnB4", "space_group": "P4/m", "share_of_atoms": 0.8, "formation_energy_eV_per_atom": -0.5, "structure_is_by_analogy": true}, {"formula": "RuB", "space_group": "P-6m2", "share_of_atoms": 0.08, "formation_energy_eV_per_atom": -0.356, "structure_is_by_analogy": true}, {"formula": "RuZn3", "space_group": "I4/mmm", "share_of_atoms": 0.08, "formation_energy_eV_per_atom": -0.175, "structure_is_from": "the Materials Project"}, {"formula": "Ru", "share_of_atoms": 0.04}], "energy_above_that_mixture_meV_per_atom": -13}, "notes_on_the_results": {"notes": ["The formation energy is relative to bcc Nb, hcp Ru, hcp Zn and α-rhombohedral B.", "The relaxed crystal is itself among the listed phases, one from Alexandria.", "No lower state came from starting with parallel or opposed spins."]}, "run_times": {"relaxation_and_ground_state": ["The learned potential PET-MAD, first guess at the structure, which DFT may not use (20 atoms): 30 s on 4 vCPUs (AMD EPYC).", "r²SCAN single point, 6 runs (20 atoms): from 21 s (126 k-points, light settings) to 42 s (126 k-points, spin-polarised, light settings) on 4 vCPUs (Intel Xeon), summing to 3.0 min.", "r²SCAN single point, 6 runs: from 7 s (20 atoms, 126 k-points, spin-polarised, light settings) to 27 s (40 atoms, 72 k-points, spin-polarised, light settings) on 16 vCPUs, summing to 89 s.", "r²SCAN relaxation (20 atoms, 144 k-points, 4 steps): 7 s on 16 vCPUs (AMD EPYC).", "r²SCAN single point with band energies (20 atoms, 162 k-points, bands at 114 k-points): 11 s on 16 vCPUs (AMD EPYC).", "Together these used 42 vCPU-minutes."]}}